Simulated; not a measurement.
{"formula": "BaSrAg2", "space_group": "Amm2", "property": "surface energy and work function", "of": {"face": "(0 1 1)", "terminations": ["half a plane of Sr, with Ba at 1.19 Å beneath it as cut", "half a plane of Sr, with Ag at 1.29 Å beneath it as cut"]}, "method": {"name": "r²SCAN on a slab", "program": "dft", "known_error": "In our r²SCAN tests, work functions were 0.2 eV too low on average and up to 0.7 (37 faces of 16 crystals), and five elements' mean surface energies within 21% of measurement; compounds' are untested."}, "notes": ["The surface stress is rough: in our test on one face of a metal, it went from 0.8 to 1.9 N/m with the mesh and the thickness.", "The cut leaves half of one plane on each side, and a face that ends in a whole plane can have very different values.", "The slab's two sides differ, so its energy and stress are their means, and any pair of numbers is in the order of the terminations.", "The slab is bare and stoichiometric. A learned potential (PET-OMat) chose its cut and starting positions, from which r²SCAN relaxed it, with its middle held. A reconstruction may have been missed, and no other thickness was tried."], "values": {"mean_surface_energy_J_per_m2": 0.57, "work_function_eV": [2.48, 2.75], "mean_tensile_surface_stress_averaged_over_directions_N_per_m": 0.3, "outer_atoms_move_out_from_slab_middle_A": [{"Sr": -0.19}, {"Sr": -0.24}]}, "structure": {"cell": {"a": 4.864, "b": 4.571, "c": 12.269}, "sites": [["Ba", "2a", 0, 0, 0], ["Sr", "2b", 0.5, 0, 0.2774], ["Ag", "2a", 0, 0, 0.7111], ["Ag", "2b", 0.5, 0, 0.5787]], "relaxed_in": "r²SCAN", "starting_structure": "a calculated one from the Alexandria database", "slab": {"atoms": 32, "thickness_A": 17.1, "surface_cell": {"a": 4.86, "b": 13.09, "gamma": 90.0}}}, "ground_state": {"method": "r²SCAN", "program": "dft", "energy_above_hull_meV_per_atom": 8, "magnetic_order": "none"}, "notes_on_the_results": {"notes": ["The cut breaks 11.0 Sr–Ag (3.34 to 3.70 Å), 9.4 Ba–Ag (3.45 to 3.47 Å) and 9.4 Ba–Sr (4.18 to 4.31 Å) bonds per nm², for the two new faces together.", "Another cut of this face gives 0.58 J/m², as the mean of its two sides."]}, "run_times": {"this_property": ["The learned potential PET-OMat, first guess at the structure, which DFT may not use (4 atoms): 27 s on 4 vCPUs (AMD EPYC).", "The learned potential PET-OMat, screening and relaxations of candidate slabs, 3 runs (at most 112 atoms): from 24 s (1 face) to 1.9 min (12 faces) on 16 vCPUs, summing to 2.8 min.", "r²SCAN relaxation in a fixed cell, 5 runs (cell with vacuum, 4 steps): from 27 s (12 atoms, 64 k-points) to 64 s (32 atoms, 24 k-points) on 16 vCPUs, summing to 3.6 min.", "r²SCAN single point, 7 runs: from 28 s (16 atoms, 108 k-points, cell with vacuum) to 1.9 min (32 atoms, 60 k-points, cell with vacuum) on 16 vCPUs, summing to 6.1 min.", "r²SCAN single point, 3 runs (4 atoms): from 65 s (2,016 k-points) to 94 s (1,728 k-points) on 4 vCPUs (Intel Xeon), summing to 4.0 min.", "Together these used 3.6 vCPU-hours.", "These runs were for 5 cuts of its faces together."]}}